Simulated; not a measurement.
{"formula": "CsPF6", "space_group": "R-3m", "property": "orbital make-up of the electronic states", "method": {"name": "r²SCAN, with Löwdin's projections of the states", "program": "our DFT code", "known_error": "In our tests on 61 crystals, our DFT code and VASP agreed within 0.05 eV on a centre and 1 point on a share nine times in ten, but another choice of orbitals often changes a share by 10 to 60% of itself, and typically moves a centre by 0.1 eV, or by 0.3 for an early metal's d and 0.7 for a metal's p."}, "notes": ["Our DFT code projects the states on free atoms' orbitals, made orthogonal by Löwdin's method, and our own script averages over energy, so counts and shares are approximate.", "A shell's centre is the mean energy of the middle 80% of its filled states, over all its element's atoms, and its marks are the means around their 10% and 90% points. Its count includes its share of the bonds, so a formally empty shell has one too.", "What a shell has below the lowest energy that is counted, as in the 2s bands of N, O and F, is left out, so its count can be short.", "Energies are from the valence-band top, and states are counted down to −12 eV, or −17 for Cs 5p. A shell may have gaps between its marks, so its centre is a mean and needn't be a level. Weight in a distant band can pull a mark far out, and the centre too.", "The shares of the highest filled and the lowest empty state are means over any states that are degenerate with them. Those within 0.3 eV can differ, since a flatter band nearby can outweigh that state.", "The empty d shell of Cs isn't projected on, so the other atoms' shares take in part of that weight.", "These states are calculated without spin–orbit coupling, which would split Cs 5p.", "The remaining notes are on the crystal's structure and ground state.", "The gap of a halide in r²SCAN is typically 25 to 35% too narrow, by our tests."], "caution": "Some of these results are doubtful; see the notes after them.", "values": {"filled_shells": {"Cs 5p": {"electrons_per_atom": 6.0, "centre_eV": -3.5, "lower_mark_eV": -4.0, "upper_mark_eV": -2.3}, "P 3p": {"electrons_per_atom": 0.8, "centre_eV": -5.21, "lower_mark_eV": -5.3, "upper_mark_eV": -4.9}, "F 2p": {"electrons_per_atom": 5.6, "centre_eV": -2.11, "lower_mark_eV": -5.4, "upper_mark_eV": -0.2}}, "shares_within_0.3_eV_of_the_valence_band_top_percent": {"F 2p": 99, "the rest": 1}, "shares_within_0.3_eV_of_the_conduction_band_bottom_percent": {"F 2p": 7, "the rest": 92}, "shares_of_the_highest_filled_state_percent": {"F 2p": 99, "the rest": 1}, "shares_of_the_lowest_empty_state_percent": {"F 2p": 6, "the rest": 94}}, "structure": {"cell": {"a": 5.619, "c": 14.787}, "sites": [["Cs", "3a", 0, 0, 0], ["P", "3b", 0, 0, 0.5], ["F", "18h", 0.1359, 0.8641, 0.4369]], "relaxed_in": "r²SCAN", "starting_structure": "a calculated one from the Materials Project"}, "ground_state": {"method": "r²SCAN", "program": "our DFT code", "energy_above_hull_meV_per_atom": 0, "magnetic_order": "none"}, "notes_on_the_results": {"notes": ["The highest energy at which Cs 5p holds most of the states is −3.46 eV, and the next band begins 0.10 eV above that.", "The rest of the states lies in shells that aren't named, such as most elements' outer s, or in no orbital, as between the atoms. At the conduction-band bottom it is so large that the named shells are a poor description. Most metals' empty p shells aren't projected on, so their neighbours' counts and shares take in part of that weight."]}, "run_times": {"this_property": ["Our DFT code, r²SCAN single point with density of states (8 atoms, 6×6×6 k-mesh, 12×12×12 k-mesh for the density of states): 15 s on 16 vCPUs (Intel Xeon)."]}}